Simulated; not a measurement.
{"formula": "SrFe3O(PO4)3", "space_group": "P2_1/m", "property": "lattice thermal conductivity", "of": {"temperature_K": 600}, "method": {"name": "the phonons' Boltzmann equation with three-phonon, four-phonon and isotope scattering but none by spins, and wave-like tunnelling between branches, on forces from r²SCAN+U", "program": "The DFT code, phono3py 4.13 and FourPhonon 1.3, with our own scripts for the force constants", "known_error": "In our test of r²SCAN near 300 K on 7 crystals with such strongly damped phonons, it was typically a factor of 1.4 from the measured value, and mostly too low. None of those was a metal or a magnet, or held hydrogen."}, "notes": ["The conductivity is a mean over directions, for the perfect lattice as it is at 0 K, whether or not that survives to this temperature.", "The force constants were fitted to the forces in 70 randomly displaced supercells, with Born charges found by perturbation theory with PBEsol+U, on the crystal as relaxed in that, with a U of 3.5 eV on Fe.", "The forces are those of the ferrimagnetic state that was calculated, at 0 K. Heat that the spins carry is left out, and so is their scattering of phonons. That scattering would lower the lattice's part, above all where the spins are disordered. In our test at 300 K, MnF₂, MnO and MnTe, and NiO and Fe₂O₃ with a U, came out at 0.7 to 1.4 times their measured conductivities, but Cr₂O₃ at 3.4 times.", "The strongest bonds set the cubic forces' share, which says little of a loosely held atom.", "The carriers' medians are weighted by the heat that each mode carries, and that of the free path needn't be the product of the other two. These medians follow whichever modes still carry the heat, so more scattering can raise them.", "Branches are counted from the lowest at each wavevector.", "The phonons' mesh has 105 wavevectors, and a listed mode's share of the heat is that of all its equivalent wavevectors together. The modes nearest Γ also stand for the longer waves that the mesh misses, so their shares, and those of the lowest frequencies, depend on the mesh. The four-phonon rates are sampled at random, so the lifetime and share of a mode that is scattered mostly that way can be far off.", "Tunnelling between branches is in the conductivity, and is left out of the shares of the heat and of the medians.", "An element's sites are numbered in the order in which the structure lists them.", "The heat capacity and the diffusivity too are the vibrations' alone.", "Wavevectors q are in the reciprocal axes of the conventional cell.", "The remaining notes are on the crystal's structure and ground state.", "In our tests on oxides, the gap in r²SCAN with a U missed measured ones by 0.5 eV on average, and was about as often too wide as too narrow.", "r²SCAN+U can choose the wrong magnetic order, or give one to a crystal that really has none."], "caution": "Some of these results are doubtful; see the notes after them.", "structure": {"cell": {"a": 7.594, "b": 6.377, "c": 10.347, "beta": 99.67}, "sites": [["Sr", "2e", 0.3326, 0.25, 0.7983], ["Fe", "2a", 0, 0, 0], ["Fe", "2e", 0.3474, 0.25, 0.1974], ["Fe", "2e", 0.7883, 0.25, 0.44], ["P", "2e", 0.2156, 0.25, 0.4807], ["P", "2e", 0.6857, 0.25, 0.1148], ["P", "2e", 0.7453, 0.25, 0.7626], ["O", "2e", 0.0236, 0.25, 0.4042], ["O", "2e", 0.1228, 0.25, 0.0904], ["O", "2e", 0.3475, 0.25, 0.3861], ["O", "2e", 0.494, 0.25, 0.0395], ["O", "2e", 0.6497, 0.25, 0.2584], ["O", "2e", 0.7973, 0.25, 0.6271], ["O", "2e", 0.9215, 0.25, 0.8662], ["O", "4f", 0.2097, 0.5527, 0.9097], ["O", "4f", 0.2467, 0.0594, 0.5745], ["O", "4f", 0.3686, 0.5613, 0.2119]], "relaxed_in": "r²SCAN+U (U = 2.5 eV on Fe)", "starting_structure": "a measured one from the Crystallography Open Database"}, "values": {"conductivity_W_per_m_K": 1.5, "conductivity_by_axis_W_per_m_K": {"a": 1.2, "b": 2.2, "c": 1.1}, "principal_conductivities_W_per_m_K": [1.1, 1.2, 2.2], "isotopically_pure_conductivity_W_per_m_K": 1.5, "conductivity_in_100_nm_grains_W_per_m_K": 1.4, "conductivity_by_axis_within_one_100_nm_grain_W_per_m_K": {"a": 1.1, "b": 2.0, "c": 1.1}, "frequency_below_which_heat_is_carried_in_100_nm_grains_cm-1": {"50%": 66, "90%": 321}, "percent_of_heat_by_the_lowest_three_branches_in_100_nm_grains": 56, "lattice_thermal_diffusivity_mm2_per_s": 0.52, "isochoric_heat_capacity_MJ_per_m3_K": 2.93, "heat_carriers": {"median_free_path_nm": 7.2, "median_speed_km_per_s": 2.6, "median_lifetime_ps": 2.6, "percent_of_heat_capacity_that_carries_half_the_heat": 0.54}, "frequency_below_which_heat_is_carried_cm-1": {"50%": 59, "90%": 266}, "percent_of_heat_by_frequency_cm-1": {"0 to 50": 39, "50 to 100": 33, "100 to 150": 8, "150 to 200": 6, "200 to 250": 3, "250 to 300": 1, "300 to 350": 2, "350 to 400": 1, "400 to 450": 1, "over 450": 5}, "percent_of_heat_by_branch": {"1": 22, "2": 29, "3": 11, "4": 2, "5": 2, "6": 2, "7 to 120": 32}, "modes_that_carry_the_most_heat": [{"branch": 2, "at": "q = (0, 1/7, 0)", "equivalent_wavevectors": 2, "frequency_cm-1": 28, "speed_km_per_s": 3.7, "lifetime_ps": 20, "percent_of_heat": 7.3}, {"branch": 2, "at": "q = (1/5, 0, 0)", "equivalent_wavevectors": 2, "frequency_cm-1": 32, "speed_km_per_s": 3.5, "lifetime_ps": 17, "percent_of_heat": 7.2}, {"branch": 1, "at": "q = (1/5, 0, 0)", "equivalent_wavevectors": 2, "frequency_cm-1": 29, "speed_km_per_s": 3.3, "lifetime_ps": 11, "percent_of_heat": 4.1}, {"branch": 1, "at": "q = (0, 1/7, 0)", "equivalent_wavevectors": 2, "frequency_cm-1": 25, "speed_km_per_s": 3.4, "lifetime_ps": 12, "percent_of_heat": 3.7}, {"branch": 2, "at": "q = (0, 0, 1/3)", "equivalent_wavevectors": 2, "frequency_cm-1": 32, "speed_km_per_s": 2.8, "lifetime_ps": 9.4, "percent_of_heat": 3.4}, {"branch": 3, "at": "q = (0, 1/7, 0)", "equivalent_wavevectors": 2, "frequency_cm-1": 57, "speed_km_per_s": 6.8, "lifetime_ps": 2.6, "percent_of_heat": 3.3}, {"branch": 2, "at": "q = (1/5, 1/7, 0)", "equivalent_wavevectors": 4, "frequency_cm-1": 38, "speed_km_per_s": 3.0, "lifetime_ps": 5.8, "percent_of_heat": 3.0}, {"branch": 1, "at": "q = (1/5, 1/7, 0)", "equivalent_wavevectors": 4, "frequency_cm-1": 37, "speed_km_per_s": 2.9, "lifetime_ps": 5.0, "percent_of_heat": 2.4}], "heat_capacity_weighted_anharmonic_linewidth_percent_of_frequency": 5.8, "cubic_forces_at_classical_thermal_displacements_percent_of_harmonic": 19, "four_phonon_percent_of_heat_carrying_phonons_scattering": 27, "tunnelling_percent_of_conductivity": 48}, "ground_state": {"method": "r²SCAN+U", "program": "dft", "energy_above_hull_meV_per_atom": 0, "magnetic_order": "ferrimagnetic", "kind_of_order_is_decided_in_this_method": false}, "notes_on_the_results": {"notes": ["The direction of the lowest principal value lies 16° from the normal to a and b.", "The conductivity would be 31% higher without four-phonon scattering, and unchanged in the relaxation-time approximation.", "Our own correction for the longest sound waves, which phono3py's mesh samples poorly, gives 8% of the conductivity.", "The grains' walls are taken to scatter every phonon. The conductivity in grains includes 0.72 W/(m K) of tunnelling, which was calculated again with the walls' scattering added to the modes' widths. The values by axis within one grain include tunnelling.", "Tunnelling isn't calculated again for the mean values without four-phonon scattering and with one isotope of each element, but is held at 0.72 W/(m K).", "By the fitted force constants, the lowest optical mode at Γ is 65 cm⁻¹, with 92% of its kinetic energy on O (39% on O9 and 29% on O1); and the lowest mode of the waves that double the cell, at q = (1/2, 0, 1/2), is 31 cm⁻¹, moving the atoms mostly along a, with 43% of its kinetic energy on O (18% on O9), 33% on Fe (31% on Fe3) and 20% on P (18% on P1). Under 40 cm⁻¹ the fit can be off by tens of cm⁻¹, and can hide a weak instability. A mode can be low because its atoms are heavy, so these shares needn't show which atom is held most loosely.", "At 600 K its phonons are strongly damped. Heat then also shifts their frequencies, which is left out, and can change the value by a third or more.", "A separate calculation of its harmonic spectrum, by frozen waves, found no imaginary mode at its own wavevectors.", "The remaining notes are on the crystal's structure and ground state.", "The magnetic order is undecided, since the lowest states are too close to rank with confidence."]}, "run_times": {"this_property": ["Drawing of randomly displaced supercells: 6 s on 4 vCPUs (AMD EPYC).", "r²SCAN+U single point, 74 runs (spin-polarised): from 20 s (160 atoms, 2 k-points) to 4.0 min (200 atoms, 6 k-points) on 16 vCPUs (AMD EPYC), summing to 66 min.", "PBEsol+U single point (40 atoms, 18 k-points, spin-polarised): 22 s on 4 vCPUs (AMD EPYC).", "PBEsol+U single point (40 atoms, 80 k-points, spin-polarised): 34 s on 16 vCPUs (AMD EPYC).", "PBEsol+U relaxation (40 atoms, 18 k-points, spin-polarised, 7 steps): 31 s on 16 vCPUs (AMD EPYC).", "PBEsol+U single point with band energies, 2 runs (40 atoms, 80 k-points, spin-polarised): 56 s (bands at 63 k-points) and 65 s (bands at 62 k-points) on 16 vCPUs (AMD EPYC).", "PBEsol+U DFPT permittivity and Born charges with their ground state (40 atoms, 36 k-points, further k-points of its own for the field's response, spin-polarised): 2.8 min on 16 vCPUs (AMD EPYC).", "phono3py and FourPhonon, phonon Boltzmann transport with three-phonon scattering and randomly sampled four-phonon processes, after a fit of force constants to given forces (40 atoms, 105 three-phonon q-points): 15 min on 16 vCPUs (AMD EPYC).", "Together these used 23 vCPU-hours."]}}